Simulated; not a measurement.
{"fragment": "O2", "formula": "O2", "face": "Ru(10-11)", "about": "Part of a network of reactions for the thermal atomic layer deposition of Ru on itself. The slab was cut from the crystal at rev-vdW-DF2's lattice (a = 2.711, c = 4.276 Å), and is 6.5 Å thick, with its lowest 50% of atoms held. In rev-vdW-DF2 its surface energy is 10% above that of the lowest face that was tried, (0001). In rev-vdW-DF2's tests of this slab with Cl, CO and an adatom, a finer k-mesh than the energies' moved an energy of adsorption by up to 0.02 eV (1.0%), a wider cell (where the site was the same) by 0.008 eV (0.4%), and more held layers by 0.09 eV (4.8%), where the percentages are of those energies' mean size.", "method": "Plane-wave PAW DFT. rev-vdW-DF2 made the structures and vibrations, from starts that learned potentials proposed, and r²SCAN+rVV10, optB88-vdW and RPBE are single points on those structures. optB88-vdW is close kin to rev-vdW-DF2, so their agreement shows little, and RPBE has no dispersion, so it binds large fragments too weakly. A star marks what is adsorbed. Each fragment is alone in its cell on a clean face, where a film that grows is crowded and rough. Energies are electronic, with no zero-point energy unless they say so. The slab is Ru56, with its lowest 28 atoms held, in a cell of 0.93 nm² by 22.5 Å, with a dipole correction. Its k-mesh is 2×2 shifted for structures and 3×3 for energies, which are extrapolated from a Gaussian smearing of 0.2 eV. Each energy had a search for lower electronic states. rev-vdW-DF2's also tested for a magnet, and the other methods have spin only where it found one. Free molecules and solids were relaxed in rev-vdW-DF2 too, in cells and meshes of their own, and each method has one cutoff for them and the slab. Atoms count as bonded within 1.22 times the sum of their covalent radii plus 0.1 Å, and hollows of different stacking aren't told apart. Wavenumbers are with the slab held still, so by the reduced mass the stretch of a bond to one of its atoms is too low, by up to about half where that atom is much the lighter.", "search": "The learned potential PET-MAD relaxed 40 starts, which were made by bringing the free molecule down onto the face, and as that could put its centre on the slab, 24 more that were docked. It then tried 16 changes to the lowest. Another learned potential relaxed 48 more starts. DFT relaxed 5 of the proposed structures.", "known_errors": ["Against 9 binding energies of H, O and small molecules on Ru, Rh and Ir, derived from measurements, the mean absolute error was 0.33 eV (29% of the mean size) in rev-vdW-DF2, 0.49 (43%) in r²SCAN+rVV10, 0.33 (29%) in optB88-vdW and 0.29 (25%) in RPBE. In rev-vdW-DF2, all of them were too strong. RPBE's error is mostly that of NH₃ and two alkanes, which it binds too weakly or not at all. In rev-vdW-DF2, 7 differences between them of over 0.2 eV (0.61 on average) were 25% off, and 100% had the right sign. So rev-vdW-DF2 missed our pass mark (0.2 eV and 25%, with differences under 50% off and 85% right in sign). Trends between faces are barely tested. No measured case had a halogen, a precursor or a large ligand, or was on Mo or a compound.", "A random 75 early fragments were searched again, about three times as hard and from another seed. In rev-vdW-DF2 that found a state over 0.1 eV lower (3% of a mean formation energy) in 6 of them, by at most 0.8 eV. The larger ones among them had had about 50 to 65 starts on PET-MAD, where later ones have 112."], "first_starts_that_became_something_else_on_PET-MAD": {"2 O*": 28}, "adsorption_energy_eV": {"reaction": "O2(g) → O2*", "unpaired_electrons_in_the_gas": 2, "rev-vdW-DF2": -2.42, "r²SCAN+rVV10": -2.37, "optB88-vdW": -2.47, "RPBE": -1.76, "range": "0.71 eV, 31% of their mean size (0.10 eV without RPBE)", "signs": "agree"}, "formation_energy_eV": {"reaction": "2 H2O(g) → O2* + 2 H2(g)", "rev-vdW-DF2": 2.43, "r²SCAN+rVV10": 2.6, "optB88-vdW": 2.3, "RPBE": 2.96, "range": "0.66 eV, 26% of their mean size (0.30 eV without RPBE)", "signs": "agree"}, "desorption": {"about": "Whole, by detailed balance with an ideal gas, assuming that every collision sticks with no barrier, on 15 sites a nm². It may react sooner. The adsorbate's atoms vibrate harmonically on a rigid slab, with imaginary modes and those under 50 cm⁻¹ raised to that, which understates the entropy of what is loosely bound.", "°C": [200, 300, 400], "rev-vdW-DF2_zero_point_change_on_adsorbing_eV": 0.03, "free_energy_of_adsorption_at_10_Pa_eV": {"rev-vdW-DF2": [-1.25, -1.01, -0.77], "r²SCAN+rVV10": [-1.2, -0.96, -0.72], "optB88-vdW": [-1.29, -1.05, -0.81], "RPBE": [-0.59, -0.35, -0.11]}, "log10_rate_constant_per_s": {"rev-vdW-DF2": [-9.1, -4.7, -1.7], "r²SCAN+rVV10": [-8.6, -4.3, -1.3], "optB88-vdW": [-9.6, -5.1, -2.0], "RPBE": [-2.1, 1.1, 3.3], "range": [7.5, 6.2, 5.3], "range_without_RPBE": [1.0, 0.8, 0.7]}}, "in_rev-vdW-DF2": {"bonded": "O to 1 Ru (×2)", "bonds_to_the_slab_Å": {"O1–Ru(s)": [1.93], "O2–Ru(s)": [1.92]}, "own_bonds_Å": {"O1–O2": 1.42}, "bader_charge_e": -0.76, "bader_charges_e": {"O1": -0.38, "O2": -0.38}, "work_function_eV": {"clean": 5.2, "with_it": 5.54}, "d_band_centre_of_the_bonded_atoms_when_clean_eV": -1.37, "largest_move_of_a_slab_atom_Å": 0.14, "wavenumbers_cm-1": "44 218 247 443 507 638", "structure_Å": "O1 0.00 0.00 1.88; O2 0.01 1.41 1.88; Ru(s) -0.47 -0.66 0.14; Ru(s) -0.47 2.08 0.14"}, "doubts": ["Some of these results are doubtful; see the notes after them."], "notes_on_the_results": {"doubts": ["In DFT 4 of its 5 starts didn't stay whole, and the lowest of those became 2 O*, so this minimum may be a high and short-lived one, whose energy is no guide to how strongly the face binds it."]}, "run_times": ["a search for a fragment's poses with the learned potential PET-MAD (58 atoms): 345 s on 16 vCPUs (Intel Xeon).", "relaxations with a learned potential, and not DFT (58 atoms): 3 s on one shared H100.", "rev-vdW-DF2 relaxation of a slab, 6 runs (56 to 58 atoms): 27 to 394 s each on 16 vCPUs (AMD EPYC, Intel Xeon).", "rev-vdW-DF2 single point on a slab, with a search for lower electronic states, 3 runs (56 to 58 atoms): 19 to 451 s each on 16 vCPUs (AMD EPYC, Intel Xeon).", "r²SCAN+rVV10 single point on a slab, with a search for lower electronic states, 2 runs (56 to 58 atoms): 134 to 153 s each on 16 vCPUs (AMD EPYC, Intel Xeon).", "optB88-vdW single point on a slab, with a search for lower electronic states, 2 runs (56 to 58 atoms): 45 to 47 s each on 16 vCPUs (AMD EPYC, Intel Xeon).", "RPBE single point on a slab, with a search for lower electronic states, 2 runs (56 to 58 atoms): 22 to 65 s each on 16 vCPUs (AMD EPYC, Intel Xeon).", "rev-vdW-DF2 force constants of an adsorbate by finite differences in the DFT code (58 atoms): 188 s on 16 vCPUs (AMD EPYC)."]}